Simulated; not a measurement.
{"formula": "Li5FeBr8", "space_group": "Cmmm", "property": "refractive index and optical absorption", "method": {"name": "r²SCAN+U by independent particles, moved to HSE06's gap, without excitons, local fields, phonons or spin–orbit coupling", "program": "dft", "known_error": "We have no test on magnets, and in our tests on 54 other crystals with direct gaps over 1.2 eV, it missed the refractive index measured below the gap by 3% on average."}, "notes": ["In a magnet one shift for all transitions is crude, and those within an ion's own shell, which colour many such crystals, are missing.", "The onsets share the error of HSE06's gap. In our tests on 44 magnetic insulators of 3d metals, HSE06 missed the measured gap, mostly an edge of absorption, by 0.7 eV on average, and was usually too wide.", "The remaining notes are on the crystal's structure and ground state.", "In our tests on five chlorides and bromides, the gap in r²SCAN with a U was up to 1.5 eV too narrow.", "r²SCAN+U can choose the wrong magnetic order, or give one to a crystal that really has none."], "caution": "Some of these results are doubtful; see the notes after them.", "structure": {"cell": {"a": 7.752, "b": 10.878, "c": 7.729}, "sites": [["Li", "2a", 0, 0, 0], ["Li", "8m", 0.25, 0.25, 0.2333], ["Fe", "2d", 0, 0, 0.5], ["Br", "4i", 0, 0.2505, 0], ["Br", "4j", 0, 0.2368, 0.5], ["Br", "8o", 0.2345, 0, 0.2654]], "relaxed_in": "r²SCAN+U (U = 2.5 eV on Fe)", "starting_structure": "a guess, made by putting other elements into a structure that a learned potential had relaxed, and scaling its cell"}, "values": {"refractive_index_at_long_wavelengths": 1.94, "electronic_permittivity": 3.77, "refractive_index_at_589_nm": 2.07, "refractive_index_at_589_nm_by_polarisation": {"along a": 2.06, "along b": 2.05, "along c": 2.09}, "birefringence_at_long_wavelengths": 0.02, "birefringence_at_589_nm": 0.038, "abbe_number": null, "onset_of_direct_absorption_at_1_per_μm_eV": 2.7, "onset_above_band_gap_eV": 0.07, "onset_of_direct_absorption_at_10_per_μm_eV": 2.87, "direct_absorption_at_589_nm_per_μm": 0, "efficiency_of_an_ideal_solar_cell_0.5_μm_thick_by_direct_absorption_percent": 8.6}, "ground_state": {"method": "r²SCAN+U", "program": "dft", "energy_above_hull_meV_per_atom": 4, "magnetic_order": "antiferromagnetic"}, "notes_on_the_results": {"notes": ["Every transition is moved up by 0.70 eV, which makes the least direct gap 2.65 eV, as in HSE06. That is also its band gap, to within 0.02 eV.", "The transition across r²SCAN+U's least direct gap is forbidden or nearly so: its Kane energy 2|p|²/m is under 0.01 eV. No transition at that point up to 3.0 eV higher has a mean Kane energy of 1 eV.", "The polarisations' onsets lie close together: their spread, from where one reaches 1 per μm to where all do, is 0.01 eV.", "Up to 10 eV, the mean ε₂, smoothed by 0.1 eV, has 5 peaks, of which the lowest in energy and the most prominent are 2.7 at 3.1 eV, 1.9 at 4.0 eV, 1.2 at 5.4 eV and 6.1 at 9.3 eV.", "The mean index rises by 0.1822 from 656 to 486 nm, for an Abbe number of 5.9, which doesn't count, since the crystal absorbs at or near those wavelengths.", "Sunlight (AM1.5G) offers 4.7 mA/cm² above the band gap of 2.64 eV, of which a film 500 nm thick on a mirror, with no reflection at its front, absorbs 4.0. With only the radiative loss of a perfect absorber with that gap, a film's efficiency would be 8.6%.", "The order of its spins splits polarisations that the given structure makes alike, so the spread of the onsets is unsure, and the birefringence may owe something to that order."]}, "run_times": {"this_property": ["HSE06 single point with band energies (28 atoms, 12 k-points, bands at 5 k-points, spin-polarised): 59 s on 32 vCPUs (Intel Xeon).", "r²SCAN+U single point with independent-particle optics (28 atoms, 96 k-points, 48-point k-mesh for the optics, 218 bands, k·p interpolation between the k-points, spin-polarised): 2.3 min on 16 vCPUs (Intel Xeon).", "r²SCAN+U single point with independent-particle optics (28 atoms, 96 k-points, 1 k-point for the optics, 57 empty bands, spin-polarised): 3.1 min on 16 vCPUs (Intel Xeon).", "Together these used 2.0 vCPU-hours."]}}